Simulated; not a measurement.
{"material": "amorphous La₀.₆Ta₀.₄O₁.₃₈N₀.₃₅ on GaN", "family": "amorphous insulators on GaN and silicon carbide", "design": {"channel": "GaN", "host": "La", "guest": "Ta", "share": 0.4, "nitrogen": 0.2}, "what": "one periodic stack of amorphous La₀.₆Ta₀.₄O₁.₃₈N₀.₃₅ and GaN(0001), with two interfaces", "formula": "Ga120La22Ta15H18N135O57", "method": "Quenched from the melt with the learned potential PET-MAD, and partly relaxed in r²SCAN with the channel's inner planes held. The barriers use this stack's line-up, HSE06 edges for the channel, and dielectric-dependent PBE0 edges for the vibrating glass. The channel is two mirrored halves, whose backs are capped with hydrogen and face each other across a gap.", "check_against_measurements": {"summary": "Barriers for holes were compared with 18 photoemission values from three groups, mostly of simple oxides on GaN. A change of insulator within one group's values was 0.63 eV off, against 1.03 eV for predicting no change, but among the metal oxides alone it was hardly better than predicting no change. Barriers for electrons failed the same check (1.6 eV off, no better than no change), and oxynitrides, the interface's own dipole and the other properties are unchecked.", "properties": {"barrier for holes": {"bar": "missed, with an error in a change of 0.63 eV, where 0.5 was allowed and predicting no change gives 1.03", "least_change_taken_as_resolved": "0.65 eV"}}, "failed": {"barrier for electrons": "an error in a change of 1.63 eV, against a bar of 0.50 and 1.60 for predicting no change"}}, "known_limit": "Against 12 measured cases on GaN and SiC, ten of this method's conduction edges were within about 0.8 eV, as often high as low. MgO's was about 3 eV too low, and that of an oxide of Al and Ti 1.5 eV too high. So a change in the barrier for electrons between insulators was no better than predicting none.", "caveats": ["By our own rule, a cell is partly crystallised if its cations' strongest Bragg peak is over half a perfect crystal's. Glassy ones have 0.15 to 0.4 of it, and some lie between.", "The hybrid's gaps of these glasses can miss those of real films by about 2 eV either way. Silica's is 9.9 eV against a measured 8.9 (Afanas'ev and Stesmans, 2000), and MgO's barriers on GaN are 2.3 eV for holes and 0.1 for electrons, against a measured 1.2 and 2.8 (Supardan and colleagues, 2019)."], "against_photoemission": "This very pair wasn't compared. In the check's La₂O₃ on GaN, the barrier for holes is 0.97 eV below one group's measured value. Nitrogen moves the valence edge, and this design may miss by another amount.", "quench_ps": 13.8, "partly_crystallised": false, "strongest_bragg_peak_of_the_cations": 0.288, "barriers_ev": {"electrons": 1.237, "holes": 0.109}, "r2scan_gap_at_one_k_point_ev": 1.816, "largest_force_left_ev_angstrom": 0.103, "structure_from_learned_potential": {"lattice_angstrom": [[9.567, 5.524, 0.0], [-9.567, 5.524, 0.0], [0.0, 0.0, 46.62]], "sites_fractional": [["Ga", 0.996, 0.498, 0.6036], ["Ga", 0.164, 0.8299, 0.6016], ["Ga", 0.9953, 0.996, 0.6005], ["Ga", 0.1705, 0.3302, 0.6032], ["Ga", 0.3282, 0.6624, 0.6033], ["Ga", 0.3321, 0.1636, 0.6002], ["Ga", 0.5033, 0.5007, 0.599], ["Ga", 0.6634, 0.8321, 0.6004], ["Ga", 0.4999, 0.9985, 0.5988], ["Ga", 0.6641, 0.3326, 0.6], ["Ga", 0.8313, 0.6675, 0.5995], ["Ga", 0.8328, 0.1664, 0.604], ["N", 0.1627, 0.6629, 0.5889], ["N", 0.3301, 0.996, 0.5878], ["N", 0.164, 0.1633, 0.5881], ["N", 0.3328, 0.4984, 0.5889], ["N", 0.4934, 0.8264, 0.5877], ["N", 0.4984, 0.3314, 0.5868], ["N", 0.6651, 0.6679, 0.5867], ["N", 0.8305, 0.0007, 0.5882], ["N", 0.6689, 0.1675, 0.5875], ["N", 0.8327, 0.4999, 0.5879], ["N", 0.0012, 0.8334, 0.587], ["N", 0.0027, 0.3324, 0.5902], ["Ga", 0.1661, 0.6659, 0.5466], ["Ga", 0.3324, 0.9991, 0.5457], ["Ga", 0.1662, 0.1666, 0.546], ["Ga", 0.3326, 0.4999, 0.5463], ["Ga", 0.4986, 0.8314, 0.5458], ["Ga", 0.5001, 0.3329, 0.5452], ["Ga", 0.6667, 0.6672, 0.5451], ["Ga", 0.833, 0.0008, 0.5461], ["Ga", 0.6679, 0.1671, 0.5458], ["Ga", 0.834, 0.5001, 0.5459], ["Ga", 0.0008, 0.8337, 0.5455], ["Ga", 0.0004, 0.3331, 0.5472], ["N", 0.0, 0.5, 0.5324], ["N", 0.1667, 0.8333, 0.5324], ["N", 0.0, 0.0, 0.5324], ["N", 0.1667, 0.3333, 0.5324], ["N", 0.3333, 0.6667, 0.5324], ["N", 0.3333, 0.1667, 0.5324], ["N", 0.5, 0.5, 0.5324], ["N", 0.6667, 0.8333, 0.5324], ["N", 0.5, 0.0, 0.5324], ["N", 0.6667, 0.3333, 0.5324], ["N", 0.8333, 0.6667, 0.5324], ["N", 0.8333, 0.1667, 0.5324], ["Ga", 0.0, 0.5, 0.4904], ["Ga", 0.1667, 0.8333, 0.4904], ["Ga", 0.0, 0.0, 0.4904], ["Ga", 0.1667, 0.3333, 0.4904], ["Ga", 0.3333, 0.6667, 0.4904], ["Ga", 0.3333, 0.1667, 0.4904], ["Ga", 0.5, 0.5, 0.4904], ["Ga", 0.6667, 0.8333, 0.4904], ["Ga", 0.5, 0.0, 0.4904], ["Ga", 0.6667, 0.3333, 0.4904], ["Ga", 0.8333, 0.6667, 0.4904], ["Ga", 0.8333, 0.1667, 0.4904], ["N", 0.1667, 0.6667, 0.4767], ["N", 0.3333, 1.0, 0.4767], ["N", 0.1667, 0.1667, 0.4767], ["N", 0.3333, 0.5, 0.4767], ["N", 0.5, 0.8333, 0.4767], ["N", 0.5, 0.3333, 0.4767], ["N", 0.6667, 0.6667, 0.4767], ["N", 0.8333, 1.0, 0.4767], ["N", 0.6667, 0.1667, 0.4767], ["N", 0.8333, 0.5, 0.4767], ["N", 0.0, 0.8333, 0.4767], ["N", 1.0, 0.3333, 0.4767], ["Ga", 0.1667, 0.6667, 0.4347], ["Ga", 0.3333, 1.0, 0.4347], ["Ga", 0.1667, 0.1667, 0.4347], ["Ga", 0.3333, 0.5, 0.4347], ["Ga", 0.5, 0.8333, 0.4347], ["Ga", 0.5, 0.3333, 0.4347], ["Ga", 0.6667, 0.6667, 0.4347], ["Ga", 0.8333, 1.0, 0.4347], ["Ga", 0.6667, 0.1667, 0.4347], ["Ga", 0.8333, 0.5, 0.4347], ["Ga", 0.0, 0.8333, 0.4347], ["Ga", 1.0, 0.3333, 0.4347], ["N", 0.0, 0.5, 0.421], ["N", 0.1667, 0.8333, 0.421], ["N", 0.0, 0.0, 0.421], ["N", 0.1667, 0.3333, 0.421], ["N", 0.3333, 0.6667, 0.421], ["N", 0.3333, 0.1667, 0.421], ["N", 0.5, 0.5, 0.421], ["N", 0.6667, 0.8333, 0.421], ["N", 0.5, 0.0, 0.421], ["N", 0.6667, 0.3333, 0.421], ["N", 0.8333, 0.6667, 0.421], ["N", 0.8333, 0.1667, 0.421], ["Ga", 0.0, 0.5, 0.379], ["Ga", 0.1667, 0.8333, 0.379], ["Ga", 0.0, 0.0, 0.379], ["Ga", 0.1667, 0.3333, 0.379], ["Ga", 0.3333, 0.6667, 0.379], ["Ga", 0.3333, 0.1667, 0.379], ["Ga", 0.5, 0.5, 0.379], ["Ga", 0.6667, 0.8333, 0.379], ["Ga", 0.5, 0.0, 0.379], ["Ga", 0.6667, 0.3333, 0.379], ["Ga", 0.8333, 0.6667, 0.379], ["Ga", 0.8333, 0.1667, 0.379], ["N", 0.1667, 0.6667, 0.3653], ["N", 0.3333, 1.0, 0.3653], ["N", 0.1667, 0.1667, 0.3653], ["N", 0.3333, 0.5, 0.3653], ["N", 0.5, 0.8333, 0.3653], ["N", 0.5, 0.3333, 0.3653], ["N", 0.6667, 0.6667, 0.3653], ["N", 0.8333, 1.0, 0.3653], ["N", 0.6667, 0.1667, 0.3653], ["N", 0.8333, 0.5, 0.3653], ["N", 0.0, 0.8333, 0.3653], ["N", 1.0, 0.3333, 0.3653], ["H", 0.3333, 1.0, 0.3434], ["H", 0.1667, 0.1667, 0.3434], ["H", 0.3333, 0.5, 0.3434], ["H", 0.5, 0.8333, 0.3434], ["H", 0.6667, 0.6667, 0.3434], ["H", 0.6667, 0.1667, 0.3434], ["H", 0.8333, 0.5, 0.3434], ["H", 0.0, 0.8333, 0.3434], ["H", 1.0, 0.3333, 0.3434], ["Ga", 0.0002, 0.5155, 0.0007], ["Ga", 0.1478, 0.8076, 0.0011], ["Ga", 0.013, 0.0018, 0.9995], ["Ga", 0.1633, 0.3336, 0.994], ["Ga", 0.3358, 0.6624, 0.9983], ["Ga", 0.3386, 0.1599, 0.9989], ["Ga", 0.5079, 0.5036, 0.9989], ["Ga", 0.6845, 0.8392, 0.9973], ["Ga", 0.4967, 0.9919, 0.0085], ["Ga", 0.6667, 0.3388, 0.0037], ["Ga", 0.8534, 0.6679, 0.0018], ["Ga", 0.8335, 0.17, 0.9994], ["N", 0.1764, 0.6631, 0.0159], ["N", 0.3241, 0.9852, 0.0132], ["N", 0.1751, 0.1722, 0.0118], ["N", 0.3351, 0.4964, 0.0118], ["N", 0.509, 0.8296, 0.0123], ["N", 0.4963, 0.3315, 0.0142], ["N", 0.6794, 0.6698, 0.0122], ["N", 0.8447, 0.0074, 0.0127], ["N", 0.6625, 0.1645, 0.0141], ["N", 0.8323, 0.4971, 0.0173], ["N", 0.0041, 0.8388, 0.0164], ["N", 0.9998, 0.3404, 0.0113], ["Ga", 0.1682, 0.6661, 0.0567], ["Ga", 0.3296, 0.9984, 0.0564], ["Ga", 0.1677, 0.1686, 0.0544], ["Ga", 0.3325, 0.4982, 0.0542], ["Ga", 0.5007, 0.8293, 0.0559], ["Ga", 0.4985, 0.3336, 0.0559], ["Ga", 0.6684, 0.6668, 0.0549], ["Ga", 0.8352, 0.0007, 0.055], ["Ga", 0.6686, 0.1683, 0.0568], ["Ga", 0.834, 0.5003, 0.0578], ["Ga", 0.0002, 0.8346, 0.0571], ["Ga", 0.0015, 0.3353, 0.0544], ["N", 0.0, 0.5, 0.0694], ["N", 0.1667, 0.8333, 0.0694], ["N", 0.0, 0.0, 0.0694], ["N", 0.1667, 0.3333, 0.0694], ["N", 0.3333, 0.6667, 0.0694], ["N", 0.3333, 0.1667, 0.0694], ["N", 0.5, 0.5, 0.0694], ["N", 0.6667, 0.8333, 0.0694], ["N", 0.5, 0.0, 0.0694], ["N", 0.6667, 0.3333, 0.0694], ["N", 0.8333, 0.6667, 0.0694], ["N", 0.8333, 0.1667, 0.0694], ["Ga", 0.0, 0.5, 0.1114], ["Ga", 0.1667, 0.8333, 0.1114], ["Ga", 0.0, 0.0, 0.1114], ["Ga", 0.1667, 0.3333, 0.1114], ["Ga", 0.3333, 0.6667, 0.1114], ["Ga", 0.3333, 0.1667, 0.1114], ["Ga", 0.5, 0.5, 0.1114], ["Ga", 0.6667, 0.8333, 0.1114], ["Ga", 0.5, 0.0, 0.1114], ["Ga", 0.6667, 0.3333, 0.1114], ["Ga", 0.8333, 0.6667, 0.1114], ["Ga", 0.8333, 0.1667, 0.1114], ["N", 0.1667, 0.6667, 0.1252], ["N", 0.3333, 1.0, 0.1252], ["N", 0.1667, 0.1667, 0.1252], ["N", 0.3333, 0.5, 0.1252], ["N", 0.5, 0.8333, 0.1252], ["N", 0.5, 0.3333, 0.1252], ["N", 0.6667, 0.6667, 0.1252], ["N", 0.8333, 1.0, 0.1252], ["N", 0.6667, 0.1667, 0.1252], ["N", 0.8333, 0.5, 0.1252], ["N", 0.0, 0.8333, 0.1252], ["N", 1.0, 0.3333, 0.1252], ["Ga", 0.1667, 0.6667, 0.1671], ["Ga", 0.3333, 1.0, 0.1671], ["Ga", 0.1667, 0.1667, 0.1671], ["Ga", 0.3333, 0.5, 0.1671], ["Ga", 0.5, 0.8333, 0.1671], ["Ga", 0.5, 0.3333, 0.1671], ["Ga", 0.6667, 0.6667, 0.1671], ["Ga", 0.8333, 1.0, 0.1671], ["Ga", 0.6667, 0.1667, 0.1671], ["Ga", 0.8333, 0.5, 0.1671], ["Ga", 0.0, 0.8333, 0.1671], ["Ga", 1.0, 0.3333, 0.1671], ["N", 0.0, 0.5, 0.1809], ["N", 0.1667, 0.8333, 0.1809], ["N", 0.0, 0.0, 0.1809], ["N", 0.1667, 0.3333, 0.1809], ["N", 0.3333, 0.6667, 0.1809], ["N", 0.3333, 0.1667, 0.1809], ["N", 0.5, 0.5, 0.1809], ["N", 0.6667, 0.8333, 0.1809], ["N", 0.5, 0.0, 0.1809], ["N", 0.6667, 0.3333, 0.1809], ["N", 0.8333, 0.6667, 0.1809], ["N", 0.8333, 0.1667, 0.1809], ["Ga", 0.0, 0.5, 0.2228], ["Ga", 0.1667, 0.8333, 0.2228], ["Ga", 0.0, 0.0, 0.2228], ["Ga", 0.1667, 0.3333, 0.2228], ["Ga", 0.3333, 0.6667, 0.2228], ["Ga", 0.3333, 0.1667, 0.2228], ["Ga", 0.5, 0.5, 0.2228], ["Ga", 0.6667, 0.8333, 0.2228], ["Ga", 0.5, 0.0, 0.2228], ["Ga", 0.6667, 0.3333, 0.2228], ["Ga", 0.8333, 0.6667, 0.2228], ["Ga", 0.8333, 0.1667, 0.2228], ["N", 0.1667, 0.6667, 0.2366], ["N", 0.3333, 1.0, 0.2366], ["N", 0.1667, 0.1667, 0.2366], ["N", 0.3333, 0.5, 0.2366], ["N", 0.5, 0.8333, 0.2366], ["N", 0.5, 0.3333, 0.2366], ["N", 0.6667, 0.6667, 0.2366], ["N", 0.8333, 1.0, 0.2366], ["N", 0.6667, 0.1667, 0.2366], ["N", 0.8333, 0.5, 0.2366], ["N", 0.0, 0.8333, 0.2366], ["N", 1.0, 0.3333, 0.2366], ["H", 0.3333, 1.0, 0.2584], ["H", 0.1667, 0.1667, 0.2584], ["H", 0.3333, 0.5, 0.2584], ["H", 0.5, 0.8333, 0.2584], ["H", 0.6667, 0.6667, 0.2584], ["H", 0.6667, 0.1667, 0.2584], ["H", 0.8333, 0.5, 0.2584], ["H", 0.0, 0.8333, 0.2584], ["H", 1.0, 0.3333, 0.2584], ["O", 0.8956, 0.8358, 0.7457], ["O", 0.7348, 0.0403, 0.8327], ["O", 0.0778, 0.4722, 0.8794], ["Ta", 0.6414, 0.983, 0.6637], ["O", 0.7716, 0.961, 0.6902], ["O", 0.5195, 0.4955, 0.6395], ["O", 0.8232, 0.3928, 0.7009], ["O", 0.2621, 0.119, 0.9017], ["O", 0.0945, 0.3883, 0.6895], ["O", 0.723, 0.6673, 0.9002], ["Ta", 0.9065, 0.7503, 0.8726], ["La", 0.9087, 0.6117, 0.7281], ["O", 0.3767, 0.0043, 0.7259], ["O", 0.1204, 0.9906, 0.687], ["Ta", 0.4566, 0.891, 0.8809], ["O", 0.6212, 0.8812, 0.8852], ["La", 0.8294, 0.3428, 0.8713], ["La", 0.6471, 0.6893, 0.6782], ["O", 0.3501, 0.1756, 0.6396], ["O", 0.9695, 0.1082, 0.73], ["O", 0.2873, 0.6293, 0.6428], ["N", 0.4034, 0.4763, 0.6933], ["La", 0.9186, 0.069, 0.935], ["O", 0.0444, 0.8075, 0.8408], ["Ta", 0.4437, 0.3766, 0.7222], ["Ta", 0.3807, 0.3478, 0.6607], ["N", 0.5659, 0.32, 0.9014], ["O", 0.4217, 0.0056, 0.9085], ["N", 0.3237, 0.7139, 0.8977], ["La", 0.631, 0.1896, 0.9388], ["N", 0.1377, 0.3223, 0.953], ["O", 0.1629, 0.3522, 0.7932], ["La", 0.3545, 0.0111, 0.6735], ["O", 0.7148, 0.8581, 0.9582], ["O", 0.9261, 0.9343, 0.8908], ["Ta", 0.6224, 0.4274, 0.7817], ["O", 0.0091, 0.741, 0.9045], ["N", 0.3632, 0.824, 0.8451], ["La", 0.4183, 0.8112, 0.7335], ["O", 0.3687, 0.823, 0.7875], ["La", 0.7946, 0.5621, 0.9341], ["O", 0.7832, 0.7981, 0.8464], ["Ta", 0.9656, 0.5179, 0.797], ["O", 0.5813, 0.2408, 0.7842], ["Ta", 0.7841, 0.93, 0.739], ["Ta", 0.8315, 0.9956, 0.8628], ["La", 0.3536, 0.5868, 0.7967], ["O", 0.8533, 0.139, 0.889], ["O", 0.8127, 0.556, 0.8628], ["Ta", 0.7979, 0.3233, 0.6626], ["O", 0.5481, 0.104, 0.8612], ["O", 0.6358, 0.1438, 0.6832], ["La", 0.1863, 0.9275, 0.9326], ["O", 0.8583, 0.3987, 0.9191], ["N", 0.8232, 0.1678, 0.646], ["La", 0.5577, 0.5196, 0.8662], ["O", 0.6729, 0.3429, 0.64], ["O", 0.4933, 0.4653, 0.8008], ["O", 0.5066, 0.9947, 0.6377], ["N", 0.2925, 0.267, 0.7473], ["O", 0.3485, 0.5422, 0.8473], ["La", 0.9238, 0.1669, 0.7994], ["La", 0.1353, 0.3697, 0.74], ["La", 0.6184, 0.1971, 0.7298], ["O", 0.3095, 0.5821, 0.7501], ["O", 0.9674, 0.4364, 0.7621], ["O", 0.4841, 0.8626, 0.686], ["O", 0.8798, 0.3495, 0.8194], ["O", 0.7958, 0.1531, 0.9607], ["O", 0.991, 0.0917, 0.839], ["O", 0.3723, 0.1351, 0.9605], ["La", 0.5279, 0.7016, 0.9298], ["O", 0.8312, 0.7008, 0.6377], ["La", 0.5362, 0.0348, 0.8118], ["O", 0.4163, 0.4959, 0.9031], ["La", 0.267, 0.2129, 0.8075], ["N", 0.0035, 0.6645, 0.9718], ["O", 0.6217, 0.7636, 0.7278], ["La", 0.1198, 0.5086, 0.9315], ["N", 0.4341, 0.253, 0.6929], ["Ta", 0.9915, 0.8275, 0.661], ["O", 0.9806, 0.9793, 0.6406], ["O", 0.5263, 0.5219, 0.9594], ["La", 0.347, 0.3205, 0.9359], ["La", 0.0038, 0.1407, 0.676], ["O", 0.1448, 0.6713, 0.6986], ["O", 0.3245, 0.6667, 0.959], ["La", 0.9014, 0.8222, 0.7991], ["Ta", 0.4321, 0.1724, 0.8805], ["O", 0.7784, 0.9355, 0.7799], ["O", 0.1468, 0.8206, 0.6427], ["N", 0.0737, 0.7378, 0.7804], ["N", 0.6326, 0.4518, 0.7409], ["O", 0.6802, 0.3709, 0.9651], ["O", 0.6622, 0.0235, 0.7436], ["N", 0.9756, 0.4829, 0.6452], ["O", 0.0471, 0.9856, 0.9602], ["N", 0.8058, 0.5507, 0.7946], ["Ta", 0.1391, 0.5535, 0.6692], ["Ta", 0.2069, 0.8094, 0.8105], ["O", 0.2056, 0.3136, 0.6434], ["O", 0.3071, 0.0127, 0.8114], ["O", 0.0773, 0.0436, 0.7854], ["O", 0.416, 0.2737, 0.8496], ["Ta", 0.2395, 0.6135, 0.8607], ["La", 0.1509, 0.0164, 0.7394], ["N", 0.875, 0.7242, 0.6917], ["O", 0.648, 0.8396, 0.64], ["N", 0.1396, 0.6049, 0.8222]]}, "structure_after_r2scan": {"lattice_angstrom": [[9.567, 5.524, 0.0], [-9.567, 5.524, 0.0], [0.0, 0.0, 46.62]], "sites_fractional": [["Ga", 0.9945, 0.4994, 0.604], ["Ga", 0.1625, 0.8309, 0.6021], ["Ga", 0.9935, 0.9967, 0.6009], ["Ga", 0.1682, 0.3309, 0.6033], ["Ga", 0.3265, 0.663, 0.6035], ["Ga", 0.3307, 0.1651, 0.6006], ["Ga", 0.502, 0.5016, 0.5995], ["Ga", 0.6618, 0.833, 0.601], ["Ga", 0.4983, 0.9994, 0.599], ["Ga", 0.6632, 0.3334, 0.6002], ["Ga", 0.83, 0.6686, 0.5999], ["Ga", 0.8311, 0.1676, 0.6046], ["N", 0.1615, 0.6643, 0.5889], ["N", 0.3286, 0.9973, 0.5879], ["N", 0.1623, 0.164, 0.5881], ["N", 0.3315, 0.4989, 0.5888], ["N", 0.492, 0.8273, 0.5877], ["N", 0.4975, 0.3327, 0.5869], ["N", 0.6635, 0.6688, 0.5868], ["N", 0.8289, 0.0015, 0.5883], ["N", 0.6675, 0.1683, 0.5875], ["N", 0.8314, 0.5011, 0.5878], ["N", 0.0001, 0.8346, 0.5871], ["N", 0.0011, 0.3335, 0.5901], ["Ga", 0.1658, 0.6661, 0.5468], ["Ga", 0.3321, 0.9992, 0.546], ["Ga", 0.1659, 0.1666, 0.5463], ["Ga", 0.3325, 0.4999, 0.5466], ["Ga", 0.4984, 0.8315, 0.5461], ["Ga", 0.5, 0.3331, 0.5455], ["Ga", 0.6665, 0.6673, 0.5455], ["Ga", 0.8327, 0.0009, 0.5464], ["Ga", 0.668, 0.1672, 0.546], ["Ga", 0.834, 0.5003, 0.5462], ["Ga", 0.0008, 0.8339, 0.5458], ["Ga", 0.0001, 0.3332, 0.5474], ["N", 0.0, 0.5, 0.5324], ["N", 0.1667, 0.8333, 0.5324], ["N", 0.0, 0.0, 0.5324], ["N", 0.1667, 0.3333, 0.5324], ["N", 0.3333, 0.6667, 0.5324], ["N", 0.3333, 0.1667, 0.5324], ["N", 0.5, 0.5, 0.5324], ["N", 0.6667, 0.8333, 0.5324], ["N", 0.5, 0.0, 0.5324], ["N", 0.6667, 0.3333, 0.5324], ["N", 0.8333, 0.6667, 0.5324], ["N", 0.8333, 0.1667, 0.5324], ["Ga", 0.0, 0.5, 0.4904], ["Ga", 0.1667, 0.8333, 0.4904], ["Ga", 0.0, 0.0, 0.4904], ["Ga", 0.1667, 0.3333, 0.4904], ["Ga", 0.3333, 0.6667, 0.4904], ["Ga", 0.3333, 0.1667, 0.4904], ["Ga", 0.5, 0.5, 0.4904], ["Ga", 0.6667, 0.8333, 0.4904], ["Ga", 0.5, 0.0, 0.4904], ["Ga", 0.6667, 0.3333, 0.4904], ["Ga", 0.8333, 0.6667, 0.4904], ["Ga", 0.8333, 0.1667, 0.4904], ["N", 0.1667, 0.6667, 0.4767], ["N", 0.3333, 1.0, 0.4767], ["N", 0.1667, 0.1667, 0.4767], ["N", 0.3333, 0.5, 0.4767], ["N", 0.5, 0.8333, 0.4767], ["N", 0.5, 0.3333, 0.4767], ["N", 0.6667, 0.6667, 0.4767], ["N", 0.8333, 1.0, 0.4767], ["N", 0.6667, 0.1667, 0.4767], ["N", 0.8333, 0.5, 0.4767], ["N", 0.0, 0.8333, 0.4767], ["N", 1.0, 0.3333, 0.4767], ["Ga", 0.1667, 0.6667, 0.4347], ["Ga", 0.3333, 1.0, 0.4347], ["Ga", 0.1667, 0.1667, 0.4347], ["Ga", 0.3333, 0.5, 0.4347], ["Ga", 0.5, 0.8333, 0.4347], ["Ga", 0.5, 0.3333, 0.4347], ["Ga", 0.6667, 0.6667, 0.4347], ["Ga", 0.8333, 1.0, 0.4347], ["Ga", 0.6667, 0.1667, 0.4347], ["Ga", 0.8333, 0.5, 0.4347], ["Ga", 0.0, 0.8333, 0.4347], ["Ga", 1.0, 0.3333, 0.4347], ["N", 0.0, 0.5, 0.421], ["N", 0.1667, 0.8333, 0.421], ["N", 0.0, 0.0, 0.421], ["N", 0.1667, 0.3333, 0.421], ["N", 0.3333, 0.6667, 0.421], ["N", 0.3333, 0.1667, 0.421], ["N", 0.5, 0.5, 0.421], ["N", 0.6667, 0.8333, 0.421], ["N", 0.5, 0.0, 0.421], ["N", 0.6667, 0.3333, 0.421], ["N", 0.8333, 0.6667, 0.421], ["N", 0.8333, 0.1667, 0.421], ["Ga", 0.0, 0.5, 0.379], ["Ga", 0.1667, 0.8333, 0.379], ["Ga", 0.0, 0.0, 0.379], ["Ga", 0.1667, 0.3333, 0.379], ["Ga", 0.3333, 0.6667, 0.379], ["Ga", 0.3333, 0.1667, 0.379], ["Ga", 0.5, 0.5, 0.379], ["Ga", 0.6667, 0.8333, 0.379], ["Ga", 0.5, 0.0, 0.379], ["Ga", 0.6667, 0.3333, 0.379], ["Ga", 0.8333, 0.6667, 0.379], ["Ga", 0.8333, 0.1667, 0.379], ["N", 0.1667, 0.6667, 0.3653], ["N", 0.3333, 1.0, 0.3653], ["N", 0.1667, 0.1667, 0.3653], ["N", 0.3333, 0.5, 0.3653], ["N", 0.5, 0.8333, 0.3653], ["N", 0.5, 0.3333, 0.3653], ["N", 0.6667, 0.6667, 0.3653], ["N", 0.8333, 1.0, 0.3653], ["N", 0.6667, 0.1667, 0.3653], ["N", 0.8333, 0.5, 0.3653], ["N", 0.0, 0.8333, 0.3653], ["N", 1.0, 0.3333, 0.3653], ["H", 0.3333, 1.0, 0.3434], ["H", 0.1667, 0.1667, 0.3434], ["H", 0.3333, 0.5, 0.3434], ["H", 0.5, 0.8333, 0.3434], ["H", 0.6667, 0.6667, 0.3434], ["H", 0.6667, 0.1667, 0.3434], ["H", 0.8333, 0.5, 0.3434], ["H", 0.0, 0.8333, 0.3434], ["H", 1.0, 0.3333, 0.3434], ["Ga", 0.9997, 0.5167, 0.0007], ["Ga", 0.1473, 0.808, 0.0006], ["Ga", 0.0129, 0.0032, 0.9992], ["Ga", 0.1621, 0.3353, 0.994], ["Ga", 0.3355, 0.6643, 0.9984], ["Ga", 0.338, 0.1615, 0.9988], ["Ga", 0.5079, 0.506, 0.9987], ["Ga", 0.6846, 0.8407, 0.9972], ["Ga", 0.4971, 0.9941, 0.0079], ["Ga", 0.6663, 0.3409, 0.0034], ["Ga", 0.8536, 0.6688, 0.0014], ["Ga", 0.8329, 0.171, 0.9994], ["N", 0.1758, 0.6643, 0.0161], ["N", 0.3242, 0.9865, 0.0131], ["N", 0.1748, 0.1734, 0.012], ["N", 0.3353, 0.4984, 0.0121], ["N", 0.5093, 0.8318, 0.0125], ["N", 0.4962, 0.3334, 0.0143], ["N", 0.6799, 0.6714, 0.0122], ["N", 0.8449, 0.0087, 0.0128], ["N", 0.6626, 0.1668, 0.0142], ["N", 0.8323, 0.4986, 0.0174], ["N", 0.0042, 0.8399, 0.0162], ["N", 0.9989, 0.3414, 0.0116], ["Ga", 0.1682, 0.6663, 0.0566], ["Ga", 0.3294, 0.9982, 0.056], ["Ga", 0.1678, 0.1688, 0.0541], ["Ga", 0.3324, 0.4984, 0.054], ["Ga", 0.5009, 0.8298, 0.0556], ["Ga", 0.4983, 0.3338, 0.0556], ["Ga", 0.6686, 0.667, 0.0546], ["Ga", 0.8355, 0.0008, 0.0548], ["Ga", 0.6683, 0.1684, 0.0566], ["Ga", 0.834, 0.5004, 0.0576], ["Ga", 0.0001, 0.8347, 0.0569], ["Ga", 0.0014, 0.3355, 0.0542], ["N", 0.0, 0.5, 0.0694], ["N", 0.1667, 0.8333, 0.0694], ["N", 0.0, 0.0, 0.0694], ["N", 0.1667, 0.3333, 0.0694], ["N", 0.3333, 0.6667, 0.0694], ["N", 0.3333, 0.1667, 0.0694], ["N", 0.5, 0.5, 0.0694], ["N", 0.6667, 0.8333, 0.0694], ["N", 0.5, 0.0, 0.0694], ["N", 0.6667, 0.3333, 0.0694], ["N", 0.8333, 0.6667, 0.0694], ["N", 0.8333, 0.1667, 0.0694], ["Ga", 0.0, 0.5, 0.1114], ["Ga", 0.1667, 0.8333, 0.1114], ["Ga", 0.0, 0.0, 0.1114], ["Ga", 0.1667, 0.3333, 0.1114], ["Ga", 0.3333, 0.6667, 0.1114], ["Ga", 0.3333, 0.1667, 0.1114], ["Ga", 0.5, 0.5, 0.1114], ["Ga", 0.6667, 0.8333, 0.1114], ["Ga", 0.5, 0.0, 0.1114], ["Ga", 0.6667, 0.3333, 0.1114], ["Ga", 0.8333, 0.6667, 0.1114], ["Ga", 0.8333, 0.1667, 0.1114], ["N", 0.1667, 0.6667, 0.1252], ["N", 0.3333, 1.0, 0.1252], ["N", 0.1667, 0.1667, 0.1252], ["N", 0.3333, 0.5, 0.1252], ["N", 0.5, 0.8333, 0.1252], ["N", 0.5, 0.3333, 0.1252], ["N", 0.6667, 0.6667, 0.1252], ["N", 0.8333, 1.0, 0.1252], ["N", 0.6667, 0.1667, 0.1252], ["N", 0.8333, 0.5, 0.1252], ["N", 0.0, 0.8333, 0.1252], ["N", 1.0, 0.3333, 0.1252], ["Ga", 0.1667, 0.6667, 0.1671], ["Ga", 0.3333, 1.0, 0.1671], ["Ga", 0.1667, 0.1667, 0.1671], ["Ga", 0.3333, 0.5, 0.1671], ["Ga", 0.5, 0.8333, 0.1671], ["Ga", 0.5, 0.3333, 0.1671], ["Ga", 0.6667, 0.6667, 0.1671], ["Ga", 0.8333, 1.0, 0.1671], ["Ga", 0.6667, 0.1667, 0.1671], ["Ga", 0.8333, 0.5, 0.1671], ["Ga", 0.0, 0.8333, 0.1671], ["Ga", 1.0, 0.3333, 0.1671], ["N", 0.0, 0.5, 0.1809], ["N", 0.1667, 0.8333, 0.1809], ["N", 0.0, 0.0, 0.1809], ["N", 0.1667, 0.3333, 0.1809], ["N", 0.3333, 0.6667, 0.1809], ["N", 0.3333, 0.1667, 0.1809], ["N", 0.5, 0.5, 0.1809], ["N", 0.6667, 0.8333, 0.1809], ["N", 0.5, 0.0, 0.1809], ["N", 0.6667, 0.3333, 0.1809], ["N", 0.8333, 0.6667, 0.1809], ["N", 0.8333, 0.1667, 0.1809], ["Ga", 0.0, 0.5, 0.2228], ["Ga", 0.1667, 0.8333, 0.2228], ["Ga", 0.0, 0.0, 0.2228], ["Ga", 0.1667, 0.3333, 0.2228], ["Ga", 0.3333, 0.6667, 0.2228], ["Ga", 0.3333, 0.1667, 0.2228], ["Ga", 0.5, 0.5, 0.2228], ["Ga", 0.6667, 0.8333, 0.2228], ["Ga", 0.5, 0.0, 0.2228], ["Ga", 0.6667, 0.3333, 0.2228], ["Ga", 0.8333, 0.6667, 0.2228], ["Ga", 0.8333, 0.1667, 0.2228], ["N", 0.1667, 0.6667, 0.2366], ["N", 0.3333, 1.0, 0.2366], ["N", 0.1667, 0.1667, 0.2366], ["N", 0.3333, 0.5, 0.2366], ["N", 0.5, 0.8333, 0.2366], ["N", 0.5, 0.3333, 0.2366], ["N", 0.6667, 0.6667, 0.2366], ["N", 0.8333, 1.0, 0.2366], ["N", 0.6667, 0.1667, 0.2366], ["N", 0.8333, 0.5, 0.2366], ["N", 0.0, 0.8333, 0.2366], ["N", 1.0, 0.3333, 0.2366], ["H", 0.3333, 1.0, 0.2584], ["H", 0.1667, 0.1667, 0.2584], ["H", 0.3333, 0.5, 0.2584], ["H", 0.5, 0.8333, 0.2584], ["H", 0.6667, 0.6667, 0.2584], ["H", 0.6667, 0.1667, 0.2584], ["H", 0.8333, 0.5, 0.2584], ["H", 0.0, 0.8333, 0.2584], ["H", 1.0, 0.3333, 0.2584], ["O", 0.8887, 0.8438, 0.7455], ["O", 0.7266, 0.0457, 0.8327], ["O", 0.0743, 0.4832, 0.8798], ["Ta", 0.6358, 0.9868, 0.664], ["O", 0.765, 0.963, 0.6905], ["O", 0.5161, 0.4996, 0.6399], ["O", 0.8141, 0.3985, 0.7011], ["O", 0.2611, 0.128, 0.9015], ["O", 0.082, 0.3894, 0.6892], ["O", 0.7163, 0.6755, 0.9002], ["Ta", 0.9021, 0.7607, 0.8721], ["La", 0.8986, 0.6174, 0.7296], ["O", 0.3701, 0.0099, 0.7261], ["O", 0.1153, 0.9933, 0.6873], ["Ta", 0.4535, 0.9012, 0.8812], ["O", 0.6175, 0.8888, 0.8856], ["La", 0.8274, 0.3512, 0.8707], ["La", 0.6434, 0.6939, 0.6789], ["O", 0.3467, 0.1799, 0.6397], ["O", 0.9619, 0.1157, 0.7302], ["O", 0.284, 0.629, 0.6425], ["N", 0.3902, 0.478, 0.6931], ["La", 0.9159, 0.0715, 0.9345], ["O", 0.0385, 0.8172, 0.8406], ["Ta", 0.4358, 0.3825, 0.7221], ["Ta", 0.3749, 0.3521, 0.6608], ["N", 0.5658, 0.3329, 0.9017], ["O", 0.4244, 0.02, 0.9088], ["N", 0.3197, 0.7267, 0.8985], ["La", 0.6346, 0.1985, 0.9381], ["N", 0.1341, 0.3256, 0.9534], ["O", 0.1565, 0.3607, 0.7932], ["La", 0.3505, 0.0164, 0.674], ["O", 0.7149, 0.8599, 0.9583], ["O", 0.9218, 0.9424, 0.8903], ["Ta", 0.6142, 0.4381, 0.7816], ["O", 0.0051, 0.7518, 0.9043], ["N", 0.3542, 0.8376, 0.8458], ["La", 0.4119, 0.8178, 0.734], ["O", 0.3637, 0.8298, 0.7879], ["La", 0.79, 0.5668, 0.9324], ["O", 0.7769, 0.8065, 0.8463], ["Ta", 0.959, 0.5249, 0.7971], ["O", 0.5741, 0.2518, 0.7838], ["Ta", 0.7768, 0.9378, 0.739], ["Ta", 0.825, 0.005, 0.8625], ["La", 0.3464, 0.5947, 0.7972], ["O", 0.8466, 0.1458, 0.8896], ["O", 0.8077, 0.5648, 0.8633], ["Ta", 0.7946, 0.3275, 0.6632], ["O", 0.5492, 0.1162, 0.8614], ["O", 0.6339, 0.1483, 0.6834], ["La", 0.1877, 0.9342, 0.9314], ["O", 0.8563, 0.4046, 0.9192], ["N", 0.8188, 0.1701, 0.6461], ["La", 0.5526, 0.5279, 0.8653], ["O", 0.671, 0.3453, 0.6399], ["O", 0.4913, 0.4799, 0.8022], ["O", 0.5016, 0.998, 0.6377], ["N", 0.2889, 0.2727, 0.748], ["O", 0.3451, 0.5584, 0.8482], ["La", 0.9171, 0.1746, 0.7989], ["La", 0.1303, 0.3777, 0.74], ["La", 0.6097, 0.2054, 0.73], ["O", 0.3049, 0.5889, 0.7503], ["O", 0.9639, 0.4429, 0.7625], ["O", 0.4778, 0.8668, 0.686], ["O", 0.8698, 0.3557, 0.8189], ["O", 0.7909, 0.1516, 0.9611], ["O", 0.986, 0.1062, 0.8394], ["O", 0.3723, 0.1385, 0.9607], ["La", 0.5268, 0.7076, 0.929], ["O", 0.8294, 0.7048, 0.6376], ["La", 0.5283, 0.0445, 0.8116], ["O", 0.4086, 0.501, 0.9033], ["La", 0.2577, 0.2202, 0.8086], ["N", 0.0031, 0.6642, 0.9717], ["O", 0.6145, 0.7699, 0.728], ["La", 0.1176, 0.5142, 0.9313], ["N", 0.432, 0.2608, 0.6929], ["Ta", 0.9882, 0.8307, 0.6613], ["O", 0.9764, 0.982, 0.6407], ["O", 0.5249, 0.5277, 0.9595], ["La", 0.3462, 0.3269, 0.9355], ["La", 0.9975, 0.1421, 0.6766], ["O", 0.1409, 0.6765, 0.6979], ["O", 0.3241, 0.6734, 0.9594], ["La", 0.8921, 0.8275, 0.7988], ["Ta", 0.4336, 0.1841, 0.8807], ["O", 0.7703, 0.9419, 0.7799], ["O", 0.1447, 0.8238, 0.6428], ["N", 0.0695, 0.7483, 0.7794], ["N", 0.6259, 0.4647, 0.7406], ["O", 0.6806, 0.3775, 0.9652], ["O", 0.6566, 0.0325, 0.744], ["N", 0.9717, 0.4865, 0.6451], ["O", 0.0451, 0.988, 0.9602], ["N", 0.7994, 0.5583, 0.7935], ["Ta", 0.1357, 0.557, 0.6691], ["Ta", 0.1987, 0.8175, 0.8101], ["O", 0.1982, 0.3151, 0.6433], ["O", 0.3, 0.0217, 0.8105], ["O", 0.0677, 0.0521, 0.786], ["O", 0.4126, 0.2837, 0.8499], ["Ta", 0.2341, 0.628, 0.861], ["La", 0.1454, 0.0213, 0.7405], ["N", 0.8693, 0.7287, 0.6917], ["O", 0.6439, 0.8436, 0.6402], ["N", 0.1297, 0.6139, 0.8228]]}, "definitions": "The barrier for holes is the channel's valence edge less the insulator's, and that for electrons is the insulator's conduction edge less the channel's. By our own rule, the glass's valence edge passes over one filled level for every 20 anions, which in oxides usually puts it 0.2 to 0.7 eV under the highest, and with nitrogen can put it further. Its conduction edge passes over up to as many empty levels that are spread over fewer than ten atoms.", "run_times": ["r²SCAN and HSE06 on the channel's crystal (4 atoms): 11 s on 16 vCPUs (Intel Xeon).", "melt, quench and vibrations of the glass with PET-MAD, 6 runs (95 atoms): 1,304 to 1,550 s each on 4 vCPUs (AMD EPYC, Intel Xeon).", "r²SCAN relaxation of the glass in the DFT code, 6 runs (95 atoms): 236 to 1,063 s each on 16 vCPUs (Intel Xeon).", "levels of the glass in the DFT code, once with HSE06 and twice with dielectric-dependent PBE0, 6 runs (95 atoms): 405 to 642 s each on 16 vCPUs (Intel Xeon).", "melt and quench of the insulator on the channel with PET-MAD, 10 runs (277 atoms): 941 to 5,891 s each on 16 vCPUs (AMD EPYC, Intel Xeon).", "r²SCAN relaxation of the stack in the DFT code, 10 runs (367 atoms): 528 to 1,351 s each on 16 vCPUs (Intel Xeon)."]}